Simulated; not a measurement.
{"formula": "SrIrCl6", "space_group": "C2/c", "property": "Mössbauer parameters", "of": {"nucleus": "193Ir"}, "method": {"name": "r²SCAN+rVV10", "program": "dft", "known_error": "These runs use the DFT code's usual PAW data, as the ground state did."}, "notes": ["The hyperfine field rests on the calculated magnetic order, leaves out its orbital and dipolar parts, which can be as large, and isn't given as a value. It has hardly been tested at this nucleus, and may be several times off.", "Spin–orbit coupling is left out, which can move the gradients at and beside Ir. In our tests it moved some heavy elements' by next to nothing, and Bi's in Bi₂Se₃ by over half.", "The gradients are those of the magnetic state, whose order, uneven filling of the orbitals or slight distortion can give a site a gradient or an asymmetry that the structure's symmetry forbids.", "The gradient at Ir depends on how its open d shell is filled, which spin–orbit coupling, left out here, can change. In our tests on four salts of Fe with nearly degenerate d orbitals, the splittings were mostly 1.6 to 3 times too large.", "The remaining notes are on the crystal's structure and ground state.", "Without a U, r²SCAN+rVV10 can turn an insulating oxide or halide with moments into a metal.", "The magnetic orders were compared without spin–orbit coupling, which is strong on Ir, and can change which is lowest.", "r²SCAN+rVV10 can give a metal moments that are too large, or that the real one lacks, and can choose the wrong order."], "caution": "The crystal's structure or ground state is in some doubt; see the notes after the results.", "values": {"sites": {"Ir": {"isomer_shift_mm_per_s": -1.11, "quadrupole_splitting_mm_per_s": -2.73, "Vzz_1e21_V_per_m2": -17.6, "asymmetry": 0.18, "Vzz_axis": "at 86° to its shortest bond (to Cl)", "contact_hyperfine_field_T": null}}}, "structure": {"cell": {"a": 9.258, "b": 8.09, "c": 10.399, "beta": 94.68}, "sites": [["Sr", "4e", 0, 0.525, 0.25], ["Ir", "4c", 0.25, 0.25, 0], ["Cl", "8f", 0.0218, 0.1738, 0.9173], ["Cl", "8f", 0.1813, 0.4729, 0.503], ["Cl", "8f", 0.1857, 0.2131, 0.2117]], "relaxed_in": "r²SCAN+rVV10", "starting_structure": "a guess, made by putting other elements into another crystal's structure, and relaxing or resizing it with learned potentials"}, "ground_state": {"method": "r²SCAN+rVV10", "program": "dft", "energy_above_hull_meV_per_atom": 0, "magnetic_order": "ferromagnetic", "kind_of_order_is_decided_in_this_method": false}, "notes_on_the_results": {"notes": ["The parameters are for atoms at rest. Velocities are for the γ ray of 73 keV. The splitting has the sign of eQVzz, for the ground level's tabulated quadrupole moment Q of +751 mb (Stone, IAEA, INDC(NDS)-0833, 2021).", "At Ir the calculation gives a contact hyperfine field of −19.1 T, counted as positive along the crystal's net spin moment.", "By Löwdin's projections in the DFT code, Ir's d orbitals hold 7.43 electrons, and dxy + dx²−y² − (dxz + dyz)/2 − dz² is −0.27, with z along the axis of Vzz. These counts move charge from anions to cations, so they compare only between sites with like neighbours, and to about 0.03 electron. A positive imbalance makes Vzz more positive, but uneven p orbitals, which aren't counted, often outweigh it.", "The isomer shift is against Ir metal, from the density at the nucleus by a straight line that is fitted to the measured shifts of 7 sites. So few sites make the known error itself unsure, and five of them are complex ions, which we calculated in salts of our own choice.", "The remaining notes are on the crystal's structure and ground state.", "The magnetic order is undecided, since the lowest states are too close to rank with confidence.", "We don't give the band gap with spin–orbit coupling, which is in doubt."]}, "run_times": {"this_property": ["r²SCAN+rVV10 single point with electric field gradients (16 atoms, 480 k-points, spin-polarised): 2.6 min on 16 vCPUs (Intel Xeon).", "r²SCAN+rVV10 single point with electric field gradients on a coarser k-mesh as a check (16 atoms, 240 k-points, spin-polarised): 40 s on 16 vCPUs (Intel Xeon).", "r²SCAN+rVV10 single point (16 atoms, 240 k-points, spin-polarised): 93 s on 16 vCPUs (Intel Xeon).", "Together these used 78 vCPU-minutes."]}}